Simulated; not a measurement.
{"formula": "ZnInCrS4", "space_group": "Imma", "property": "dielectric response", "method": {"name": "r²SCAN finite displacements for the vibrations and the Born charges, by forces and Berry phases, and PBEsol+U (U = 2.8 eV on Cr) perturbation theory for the electronic permittivity, at 0 K, in its magnetic order", "program": "dft", "known_error": "In our tests on magnetic insulators, nearly all with a U, PBEsol's electronic permittivity on its own structures was typically 17% above the measured one (17 crystals, whose mean errors ran from 5 to 40%), and in CrN, where it stood in as it does here, both permittivities were about 35% above those of one measured film."}, "notes": ["The indices and the reflectance, at normal incidence, hold well below the gap and above the vibrations, and the polarisability is by Clausius and Mossotti's relation. A single permittivity is a mean over directions, and the single index and the reflectance follow from the mean electronic permittivity. The principal indices are listed lowest first, and the birefringence is their spread.", "Tensors have x along a and y in the plane of a and b, and a Born tensor is that of the atom at its site's listed position, with a row for each direction of the field. An element's sites are numbered in the structure's order.", "The listed frequencies are harmonic, at Γ and transverse, with each degenerate set given once. Stability away from Γ wasn't calculated.", "The remaining notes are on the crystal's structure and ground state.", "r²SCAN can choose the wrong magnetic order, or give one to a crystal that really has none."], "caution": "Some of these results are doubtful; see the notes after them.", "values": {"static_permittivity": 13.2, "electronic_permittivity": 8.45, "ionic_permittivity": 4.74, "refractive_index": 2.91, "principal_refractive_indices": [2.856, 2.915, 2.948], "birefringence": 0.092, "reflectance_below_the_gap": 0.238, "electronic_polarisability_Å3_per_formula_unit": 23.5, "static_permittivity_tensor": [[12.9, 0, 0], [0, 13.4, 0], [0, 0, 13.3]], "electronic_permittivity_tensor": [[8.69, 0, 0], [0, 8.16, 0], [0, 0, 8.5]], "born_charges_e": [{"site": "Zn", "mean": 2.41, "tensor": [[2.05, 0, 0], [0, 2.72, 0], [0, 0, 2.46]]}, {"site": "In", "mean": 3.36, "tensor": [[3.09, 0, 0], [0, 3.62, 1.08], [0, 1.13, 3.37]]}, {"site": "Cr", "mean": 2.15, "tensor": [[2.87, 0, 0.11], [0, 1.46, 0], [0.09, 0, 2.13]]}, {"site": "S1", "mean": -1.92, "tensor": [[-1.91, 0, 0], [0, -2.24, 0.21], [0, 0.35, -1.6]]}, {"site": "S2", "mean": -2.04, "tensor": [[-2.1, 0, 0.47], [0, -1.65, 0], [0.28, 0, -2.38]]}], "infrared_active_frequencies_cm-1": [68, 83, 103, 108, 117, 118, 195, 211, 215, 243, 253, 274, 276, 290, 296, 312, 325, 328, 338, 371], "permittivity_that_each_adds": [0.2, 0.0, 0.09, 0.24, 0.26, 0.11, 0.86, 0.6, 0.0, 0.02, 0.24, 0.21, 0.03, 0.02, 0.88, 0.44, 0.13, 0.24, 0.12, 0.05], "other_optical_frequencies_cm-1": [68, 116, 127, 132, 168, 206, 213, 226, 227, 227, 261, 266, 267, 270, 301, 315, 319, 320, 372], "highest_polar_longitudinal_frequency_cm-1": 378}, "structure": {"cell": {"a": 7.253, "b": 7.317, "c": 10.391}, "sites": [["Zn", "4e", 0, 0.25, 0.6232], ["In", "4a", 0, 0, 0], ["Cr", "4c", 0.25, 0.25, 0.25], ["S", "8h", 0, 0.0231, 0.2511], ["S", "8i", 0.2478, 0.25, 0.0164]], "relaxed_in": "r²SCAN", "starting_structure": "a calculated one from the Alexandria database"}, "ground_state": {"method": "r²SCAN", "program": "dft", "energy_above_hull_meV_per_atom": 28, "magnetic_order": "antiferromagnetic"}, "notes_on_the_results": {"notes": ["Those differ slightly, which adds to the error of any difference between the runs, and can by itself fail a check.", "Perturbation theory here doesn't take r²SCAN with spin, so the electronic permittivity is PBEsol+U's, on the same structure. HSE06 gave no electronic permittivity. The response to a field didn't converge with the k-points of our usual mesh, and no finer one was run. So PBEsol stood in for HSE06, with a U of 2.8 eV on Cr. In our tests PBEsol+U's value was 8 to 34% above HSE06's in seven magnets, and 81% in one with a narrow gap, so it doesn't compare well with another crystal's in HSE06.", "Of the 4.74 that the ions add to the mean permittivity, 0.88 comes from the vibration at 296 cm⁻¹ (kinetic energy 48% S and 45% Cr), 0.86 from that at 195 cm⁻¹ (37% Zn, 23% S, 22% In and 18% Cr) and 0.60 from that at 211 cm⁻¹ (43% In, 29% Zn, 16% S and 13% Cr). The lowest vibration that adds 0.1 or more is at 68 cm⁻¹ (77% In and 14% S), and adds 0.20. The polar vibrations' mean frequency, weighted by what each adds and taken over inverse squares, is 171 cm⁻¹.", "The lowest optical vibration's kinetic energy is 77% In and 14% S, and the highest one's 99% S.", "The structure's symmetry forbids piezoelectricity.", "For comparison, the crystal was relaxed again and calculated wholly in PBEsol, with a U of 2.8 eV on Cr. Its volume there is 1.6% smaller. Its gap on the k-mesh is then 1.11 eV. That gives a mean electronic permittivity of 8.42 and a static one of 12.8, with the lowest vibration at 61 cm⁻¹. That relaxation, and any run in PBEsol with phonons or Berry phases, count in this record's times, but not in its values.", "A separate calculation in HSE06, on the structure that is given, and free to go on to a finer k-mesh, gave a mean electronic permittivity of 6.78.", "The remaining notes are on the crystal's structure and ground state.", "Without a U, the gap in r²SCAN of a compound with moments on an open d shell can be several times too narrow."]}, "run_times": {"this_property": ["r²SCAN finite-difference Γ-point phonons with their ground state (28 atoms, 36 k-points, spin-polarised): 8.3 min on 16 vCPUs (Intel Xeon).", "r²SCAN single point with Berry-phase polarisation, 16 runs (28 atoms, 48 k-points, spin-polarised): 12 to 81 s each on 16 vCPUs, summing to 10 min.", "HSE06 single point (28 atoms, 8 k-points, spin-polarised): 69 s on 16 vCPUs (Intel Xeon).", "HSE06 DFPT permittivity and Born charges with their ground state (28 atoms, 8 k-points, spin-polarised): 42 min on 32 vCPUs (Intel Xeon).", "PBEsol+U single point (28 atoms, 24 k-points, spin-polarised): 19 s on 4 vCPUs (AMD EPYC).", "PBEsol+U single point, 2 runs (28 atoms, 72 k-points, spin-polarised): 11 s each on 16 vCPUs (AMD EPYC).", "PBEsol+U single point with band energies, 6 runs (28 atoms, 72 k-points, spin-polarised): from 28 s (bands at 24 k-points) to 69 s (bands at 44 k-points) on 16 vCPUs, summing to 4.1 min.", "PBEsol+U DFPT permittivity and Born charges with their ground state (28 atoms, 8 k-points, spin-polarised): 2.7 min on 16 vCPUs (AMD EPYC).", "PBEsol+U DFPT permittivity and Born charges with their ground state (28 atoms, 36 k-points, further k-points of its own for the field's response, spin-polarised): 2.5 min on 16 vCPUs (AMD EPYC).", "PBEsol+U relaxation (28 atoms, 24 k-points, spin-polarised, 5 steps): 17 s on 16 vCPUs (AMD EPYC).", "PBEsol+U DFPT Γ-point phonons, permittivity and Born charges with their ground state (28 atoms, 54 k-points, further k-points of its own for the field's response, spin-polarised): 9.5 min on 16 vCPUs (Intel Xeon).", "Together these used 33 vCPU-hours."]}}